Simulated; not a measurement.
{"formula": "C15H10O6Zn", "space_group": "P2/c", "property": "effective masses", "method": {"name": "r²SCAN+rVV10 without spin–orbit coupling or phonons, as the bare bands' conductivity masses, averaged over each edge's carriers at 300 K", "program": "The DFT code and BoltzTraP2 26.3.1"}, "notes": ["A carrier's mass is the harmonic mean over directions.", "The distance to the next band is the least at one k-point, among the states within 0.1 eV of the edge.", "A density-of-states mass gives the effective density of states at 300 K, and can lie under the conductivity mass where a band isn't parabolic.", "Values are capped at 50 mₑ. A heavier mass is only rough, and the interpolation's noise can make it far too light.", "Coordinates of k are in the reciprocal axes of the conventional cell.", "The remaining notes are on the crystal's structure and ground state.", "The gap in r²SCAN+rVV10 is typically 20 to 30% too narrow, by our tests."], "caution": "Some of these results are doubtful; see the notes after them.", "values": {"electron_mass_mₑ": 15, "electron_masses_by_direction_mₑ": {"along c": 7.9, "along b": 25, "normal to the bc plane": 34}, "electron_mass_within_layers_mₑ": 13, "electron_density_of_states_mass_mₑ": 9.1, "effective_density_of_conduction_states_at_300_K_per_cm3": 6.9e+20, "conduction_bottom_at": "Γ", "distance_to_the_next_conduction_band_eV": 0.03, "hole_mass_mₑ": 7.7, "hole_masses_by_direction_mₑ": {"along b": 4.3, "along c": 6.5, "normal to the bc plane": "over 50"}, "hole_mass_within_layers_mₑ": 13, "hole_density_of_states_mass_mₑ": 5.1, "effective_density_of_valence_states_at_300_K_per_cm3": 2.9e+20, "valence_top_at": "zone-boundary point k = (0.5, 0, 0)", "distance_to_the_next_valence_band_eV": 0.0}, "structure": {"cell": {"a": 14.415, "b": 6.365, "c": 6.894, "beta": 103.81}, "sites": [["Zn", "2e", 0, 0.1878, 0.25], ["H", "4g", 0.0287, 0.4073, 0.8606], ["H", "4g", 0.172, 0.4689, 0.1417], ["H", "4g", 0.3019, 0.0885, 0.4778], ["H", "4g", 0.3323, 0.3682, 0.7559], ["H", "4g", 0.461, 0.0704, 0.0961], ["C", "2f", 0.5, 0.4757, 0.25], ["C", "4g", 0.1309, 0.0863, 0.9778], ["C", "4g", 0.2272, 0.1804, 0.052], ["C", "4g", 0.2356, 0.3834, 0.1315], ["C", "4g", 0.309, 0.0683, 0.0406], ["C", "4g", 0.3248, 0.4735, 0.1969], ["C", "4g", 0.3985, 0.1581, 0.1088], ["C", "4g", 0.4073, 0.3617, 0.1875], ["O", "2e", 0, 0.497, 0.25], ["O", "2f", 0.5, 0.6685, 0.25], ["O", "4g", 0.0574, 0.1907, 0.9892], ["O", "4g", 0.1259, 0.0952, 0.4014]], "relaxed_in": "r²SCAN+rVV10", "starting_structure": "a measured one from the Crystallography Open Database"}, "ground_state": {"method": "r²SCAN+rVV10", "program": "dft", "energy_above_hull_meV_per_atom": 181, "magnetic_order": "none"}, "notes_on_the_results": {"notes": ["The valence band comes within 0.02 eV of its top at Γ too.", "Holes, whose edge lies at the zone-boundary point k = (0.5, 0, 0): 4.27 mₑ along b, 6.50 along c and 1300 normal to the bc plane, with a harmonic mean of 7.72. Within the layers the mass runs from 6.50 mₑ along c to 1300 normal to the bc plane, with a harmonic mean of 12.9, or 11.5 with the heavier counted as 50. Their band comes within 0.02 eV of that edge at Γ, where the gap counts as direct. Their density-of-states mass, with all bands and valleys, is 5.08 mₑ. At the edge's own wavevector, the next band lies 0.16 eV lower. Among the states within 0.1 eV of the edge, that vertical distance falls to zero.", "The remaining notes are on the crystal's structure and ground state.", "Its volume ends 5% smaller than in the measured structure from which it began. The calculation leaves out thermal and zero-point expansion."], "on_the_method": {"known_error": "We have no test on bands as narrow as its electrons' and holes', whose masses depend strongly on the functional, and whose real carriers often hop as small polarons."}}, "run_times": {"this_property": ["r²SCAN+rVV10 single point with band energies, 5 runs (64 atoms, 18 k-points): from 16 s (bands at 33 k-points) to 75 s (bands at 320 k-points) on 16 vCPUs (AMD EPYC), summing to 3.8 min.", "BoltzTraP2, band interpolation and Boltzmann transport (64 atoms, 7 bands, 294 irreducible k-points): 4 s on 4 vCPUs (AMD EPYC).", "Together these used 61 vCPU-minutes."]}}